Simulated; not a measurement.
{"formula": "AgInHfS3", "space_group": "Cmcm", "property": "Bader charges", "method": {"name": "r²SCAN, with Bader's analysis of the density", "program": "our DFT code", "known_error": "In our tests on over 100 crystals, our DFT code's and VASP's mean charges of an element differed by 0.01 e in the median, and by about 0.3 e at most, in perchlorates, where our DFT code's match a calculation with all the electrons."}, "notes": ["A Bader charge is not an oxidation state: in a salt it's usually smaller, and in an alloy it also counts how the atoms share the space.", "Our own script averages the atoms' charges, and gives any maximum of the density on a bond between two like atoms of a non-metal or metalloid to those atoms.", "The values leave out spin–orbit coupling.", "The remaining notes are on the crystal's structure and ground state.", "r²SCAN puts Cu's and Ag's filled d levels too high, so such a compound's gap is typically 0.6 to 1.1 eV too narrow, and can close."], "structure": {"cell": {"a": 3.645, "b": 15.316, "c": 10.019}, "sites": [["Ag", "4c", 0, 0.3082, 0.25], ["In", "4c", 0, 0.6674, 0.25], ["Hf", "4a", 0, 0, 0], ["S", "4c", 0, 0.0406, 0.25], ["S", "8f", 0, 0.3871, 0.032]], "relaxed_in": "r²SCAN", "starting_structure": "a calculated one from the Open Quantum Materials Database"}, "values": {"mean_charges_e": {"Ag": 0.23, "In": 0.86, "Hf": 2.25, "S": -1.12}, "mean_basin_volumes_Å3": {"Ag": 24.1, "In": 22.1, "Hf": 12.3, "S": 27.1}}, "ground_state": {"method": "r²SCAN", "program": "our DFT code", "energy_above_hull_meV_per_atom": 71, "magnetic_order": "none"}, "run_times": {"this_property": ["Our DFT code, r²SCAN single point with Bader charges (12 atoms, 144 k-points): 23 s on 4 vCPUs (AMD EPYC)."]}}